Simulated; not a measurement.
{"formula": "Li2HfTiRh2Sn2", "space_group": "P-4m2", "property": "effective masses", "method": {"name": "r²SCAN without spin–orbit coupling or phonons, as the bare bands' conductivity masses, averaged over each edge's carriers at 300 K", "program": "The DFT code and BoltzTraP2 26.3.1", "known_error": "We have no test on the edges of a gap that may lie between d levels, whose masses depend strongly on the functional."}, "notes": ["A carrier's mass is the harmonic mean over directions.", "The distance to the next band is the least at one k-point, among the states within 0.1 eV of the edge.", "A density-of-states mass gives the effective density of states at 300 K, and can lie under the conductivity mass where a band isn't parabolic.", "Spin–orbit coupling on its heavy atoms can change the masses markedly.", "The remaining notes are on the crystal's structure and ground state.", "In an intermetallic compound, boride, carbide or silicide of a transition metal, the gap in r²SCAN can be too wide as well as too narrow."], "values": {"electron_mass_mₑ": 2.3, "electron_masses_by_direction_mₑ": {"in the ab plane": 2.5, "along c": 1.9}, "electron_density_of_states_mass_mₑ": 2.0, "effective_density_of_conduction_states_at_300_K_per_cm3": 6.9e+19, "conduction_bottom_at": "M", "distance_to_the_next_conduction_band_eV": 0.0, "hole_mass_mₑ": 0.95, "hole_masses_by_direction_mₑ": {"in the ab plane": 0.89, "along c": 1.1}, "hole_density_of_states_mass_mₑ": 5.7, "effective_density_of_valence_states_at_300_K_per_cm3": 3.4e+20, "valence_top_at": "R", "distance_to_the_next_valence_band_eV": 0.01}, "structure": {"cell": {"a": 4.479, "c": 6.344}, "sites": [["Li", "2g", 0, 0.5, 0.2624], ["Hf", "1a", 0, 0, 0], ["Ti", "1c", 0.5, 0.5, 0.5], ["Rh", "2g", 0, 0.5, 0.7448], ["Sn", "1b", 0.5, 0.5, 0], ["Sn", "1d", 0, 0, 0.5]], "relaxed_in": "r²SCAN", "starting_structure": "a calculated one from the Open Quantum Materials Database"}, "ground_state": {"method": "r²SCAN", "program": "dft", "energy_above_hull_meV_per_atom": 0, "magnetic_order": "none"}, "run_times": {"this_property": ["r²SCAN single point with band energies (8 atoms, 72 k-points, bands at 50 k-points): 17 s on 4 vCPUs (Intel Xeon).", "r²SCAN single point with band energies, 5 runs (8 atoms, 72 k-points): from 11 s (bands at 270 k-points) to 30 s (bands at 320 k-points) on 16 vCPUs (Intel Xeon), summing to 89 s.", "BoltzTraP2, band interpolation and Boltzmann transport (8 atoms, 9 bands, 792 irreducible k-points): 35 s on 4 vCPUs (AMD EPYC).", "Together these used 27 vCPU-minutes."]}}